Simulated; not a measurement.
{"series": "Ions by the loss of X from Sn(OMe)3X, in the gas", "what_changes": "the ligand X", "about": "These values are gathered from the members' own records, and the series may have further members that aren't given here. A pair of members is compared in the methods that have both. The methods disagree on it if two put it in opposite orders, each by more than any stated margin, and it's otherwise too close to tell if one is within that margin. Signs are counted likewise. A percentage is null where the mean size is within the margin. Agreement between methods doesn't show that they're right.", "quantities": [{"quantity": "the threshold at 0 K of dissociative attachment, with the electron on what is lost, in eV", "methods_and_checks": ["A threshold is the least energy that an electron has to bring for the parts at rest, with no barrier or resonance calculated, and a negative one means that the step gives out energy. Single points in PySCF, in a triple-zeta basis with diffuse functions (quadruple zeta for CCSD(T)), on ωB97X-D3(BJ) structures, with a shared spin–orbit shift and, unless the value is vertical, zero-point energy. A member may never have been made. Each ion has the lowest form that any start reached. Other isomers weren't searched for, and may lie lower. Thresholds of attachment aren't checked against measurements."], "members": [{"member": "e⁻ + SnH(OMe)3 → Sn(OMe)3 + H⁻ (X = H)", "ωB97M-V": 2.23, "PBE0-D3(BJ)": 2.23, "r²SCAN-D4": 2.06, "B2GP-PLYP-D3(BJ)": 2.39, "CCSD(T)": 2.33}, {"member": "e⁻ + SnMe(OMe)3 → Sn(OMe)3 + CH3⁻ (X = Me)", "ωB97M-V": 2.84, "PBE0-D3(BJ)": 2.82, "r²SCAN-D4": 2.61, "B2GP-PLYP-D3(BJ)": 2.86}, {"member": "e⁻ + Sn(OMe)4 → Sn(OMe)3 + OCH3⁻ (X = OMe, methoxo)", "ωB97M-V": 1.58, "PBE0-D3(BJ)": 1.46, "r²SCAN-D4": 1.34, "B2GP-PLYP-D3(BJ)": 1.61, "CCSD(T)": 1.73}], "agreement": {"margin": 0.05, "all methods": {"on_each_member's_sign": {"agree": 3, "disagree": 0}, "on_each_pair's_order": {"agree": 3, "disagree": 0}}, "PBE0-D3(BJ) against ωB97M-V": {"on_each_member's_sign": {"agree": 3, "disagree": 0}, "on_each_pair's_order": {"agree": 3, "disagree": 0}, "mean_difference": -0.0467, "mean_absolute_difference_as_percent_of_the_mean_size": 2.1, "mean_absolute_difference_in_changes_between_members_as_percent_of_their_mean_size": 9.5}, "r²SCAN-D4 against ωB97M-V": {"on_each_member's_sign": {"agree": 3, "disagree": 0}, "on_each_pair's_order": {"agree": 3, "disagree": 0}, "mean_difference": -0.213, "mean_absolute_difference_as_percent_of_the_mean_size": 9.6, "mean_absolute_difference_in_changes_between_members_as_percent_of_their_mean_size": 5.6}, "B2GP-PLYP-D3(BJ) against ωB97M-V": {"on_each_member's_sign": {"agree": 3, "disagree": 0}, "on_each_pair's_order": {"agree": 3, "disagree": 0}, "mean_difference": 0.07, "mean_absolute_difference_as_percent_of_the_mean_size": 3.2, "mean_absolute_difference_in_changes_between_members_as_percent_of_their_mean_size": 11.1}, "CCSD(T) against ωB97M-V": {"on_each_member's_sign": {"agree": 2, "disagree": 0}, "on_each_pair's_order": {"agree": 1, "disagree": 0}, "mean_difference": 0.125, "mean_absolute_difference_as_percent_of_the_mean_size": 6.6, "mean_absolute_difference_in_changes_between_members_as_percent_of_their_mean_size": 7.7}}}, {"quantity": "the threshold at 0 K of dissociative ionisation, in eV", "methods_and_checks": ["A threshold is the least energy that an electron has to bring for the parts at rest, with no barrier or resonance calculated, and a negative one means that the step gives out energy. Single points in PySCF, in a triple-zeta basis with diffuse functions (quadruple zeta for CCSD(T)), on ωB97X-D3(BJ) structures, with a shared spin–orbit shift and, unless the value is vertical, zero-point energy. A member may never have been made. Each ion has the lowest form that any start reached. Other isomers weren't searched for, and may lie lower. The check that follows covers only the members that are marked as within it. On 16 measured thresholds of dissociative ionisation (of halomethanes, three hydrides and three carbonyls), ωB97M-V is off by a mean of 0.25 eV (2.1%), which passes the limit of 3% that was set beforehand, as do its trends."], "members": [{"member": "e⁻ + SnH(OMe)3 → Sn(OMe)3⁺ + H + 2 e⁻ (X = H)", "ωB97M-V": 10.62, "PBE0-D3(BJ)": 10.45, "r²SCAN-D4": 10.43, "B2GP-PLYP-D3(BJ)": 10.42, "CCSD(T)": 10.57}, {"member": "e⁻ + SnMe(OMe)3 → Sn(OMe)3⁺ + CH3 + 2 e⁻ (X = Me)", "ωB97M-V": 10.52, "PBE0-D3(BJ)": 10.38, "r²SCAN-D4": 10.18, "B2GP-PLYP-D3(BJ)": 10.34}, {"member": "e⁻ + Sn(OMe)4 → Sn(OMe)3⁺ + OCH3 + 2 e⁻ (X = OMe, methoxo)", "ωB97M-V": 10.67, "PBE0-D3(BJ)": 10.46, "r²SCAN-D4": 10.42, "B2GP-PLYP-D3(BJ)": 10.64, "CCSD(T)": 10.79}], "agreement": {"margin": 0.05, "all methods": {"on_each_member's_sign": {"agree": 3, "disagree": 0}, "on_each_pair's_order": {"agree": 2, "disagree": 0, "too_close_to_tell": 1}}, "PBE0-D3(BJ) against ωB97M-V": {"on_each_member's_sign": {"agree": 3, "disagree": 0}, "on_each_pair's_order": {"agree": 2, "disagree": 0, "too_close_to_tell": 1}, "mean_difference": -0.173, "mean_absolute_difference_as_percent_of_the_mean_size": 1.6, "mean_absolute_difference_in_changes_between_members_as_percent_of_their_mean_size": 46.7}, "r²SCAN-D4 against ωB97M-V": {"on_each_member's_sign": {"agree": 3, "disagree": 0}, "on_each_pair's_order": {"agree": 2, "disagree": 0, "too_close_to_tell": 1}, "mean_difference": -0.26, "mean_absolute_difference_as_percent_of_the_mean_size": 2.5, "mean_absolute_difference_in_changes_between_members_as_percent_of_their_mean_size": 100.0}, "B2GP-PLYP-D3(BJ) against ωB97M-V": {"on_each_member's_sign": {"agree": 3, "disagree": 0}, "on_each_pair's_order": {"agree": 2, "disagree": 0, "too_close_to_tell": 1}, "mean_difference": -0.137, "mean_absolute_difference_as_percent_of_the_mean_size": 1.3, "mean_absolute_difference_in_changes_between_members_as_percent_of_their_mean_size": 113.3}, "CCSD(T) against ωB97M-V": {"on_each_member's_sign": {"agree": 2, "disagree": 0}, "on_each_pair's_order": {"agree": 0, "disagree": 0, "too_close_to_tell": 1}, "mean_difference": 0.035, "mean_absolute_difference_as_percent_of_the_mean_size": 0.8, "mean_absolute_difference_in_changes_between_members_as_percent_of_their_mean_size": 340.0}}}, {"quantity": "the threshold at 0 K of dissociative attachment, with the electron on what remains, in eV", "methods_and_checks": ["A threshold is the least energy that an electron has to bring for the parts at rest, with no barrier or resonance calculated, and a negative one means that the step gives out energy. Single points in PySCF, in a triple-zeta basis with diffuse functions (quadruple zeta for CCSD(T)), on ωB97X-D3(BJ) structures, with a shared spin–orbit shift and, unless the value is vertical, zero-point energy. A member may never have been made. Each ion has the lowest form that any start reached. Other isomers weren't searched for, and may lie lower. Thresholds of attachment aren't checked against measurements."], "members": [{"member": "e⁻ + SnH(OMe)3 → Sn(OMe)3⁻ + H (X = H)", "ωB97M-V": -0.13, "PBE0-D3(BJ)": -0.15, "r²SCAN-D4": -0.17, "B2GP-PLYP-D3(BJ)": -0.18, "CCSD(T)": -0.09}, {"member": "e⁻ + SnMe(OMe)3 → Sn(OMe)3⁻ + CH3 (X = Me)", "ωB97M-V": -0.23, "PBE0-D3(BJ)": -0.22, "r²SCAN-D4": -0.43, "B2GP-PLYP-D3(BJ)": -0.27}, {"member": "e⁻ + Sn(OMe)4 → Sn(OMe)3⁻ + OCH3 (X = OMe, methoxo)", "ωB97M-V": -0.08, "PBE0-D3(BJ)": -0.13, "r²SCAN-D4": -0.18, "B2GP-PLYP-D3(BJ)": 0.03, "CCSD(T)": 0.12}], "agreement": {"margin": 0.05, "all methods": {"on_each_member's_sign": {"agree": 2, "disagree": 1}, "on_each_pair's_order": {"agree": 2, "disagree": 0, "too_close_to_tell": 1}}, "PBE0-D3(BJ) against ωB97M-V": {"on_each_member's_sign": {"agree": 3, "disagree": 0}, "on_each_pair's_order": {"agree": 2, "disagree": 0, "too_close_to_tell": 1}, "mean_difference": -0.02, "mean_absolute_difference_as_percent_of_the_mean_size": 18.2, "mean_absolute_difference_in_changes_between_members_as_percent_of_their_mean_size": 40.0}, "r²SCAN-D4 against ωB97M-V": {"on_each_member's_sign": {"agree": 3, "disagree": 0}, "on_each_pair's_order": {"agree": 2, "disagree": 0, "too_close_to_tell": 1}, "mean_difference": -0.113, "mean_absolute_difference_as_percent_of_the_mean_size": 77.3, "mean_absolute_difference_in_changes_between_members_as_percent_of_their_mean_size": 106.7}, "B2GP-PLYP-D3(BJ) against ωB97M-V": {"on_each_member's_sign": {"agree": 2, "disagree": 0, "too_close_to_tell": 1}, "on_each_pair's_order": {"agree": 2, "disagree": 0, "too_close_to_tell": 1}, "mean_difference": 0.00667, "mean_absolute_difference_as_percent_of_the_mean_size": 45.5, "mean_absolute_difference_in_changes_between_members_as_percent_of_their_mean_size": 106.7}, "CCSD(T) against ωB97M-V": {"on_each_member's_sign": {"agree": 1, "disagree": 1}, "on_each_pair's_order": {"agree": 0, "disagree": 0, "too_close_to_tell": 1}, "mean_difference": 0.12, "mean_absolute_difference_as_percent_of_the_mean_size": 114.3, "mean_absolute_difference_in_changes_between_members_as_percent_of_their_mean_size": null}}}]}